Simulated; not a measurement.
{"fragment": "SiBrCl2", "formula": "SiBrCl2", "face": "C49-TiSi₂(021)", "about": "Part of a network of reactions for the thermal atomic layer deposition of TiSi2 on itself. The slab was cut from the crystal at rev-vdW-DF2's lattice (a = 3.537, b = 13.585, c = 3.572 Å), and is 8.6 Å thick, with its lowest 56% of atoms held and Si outermost. In rev-vdW-DF2 it had the lowest surface energy, by only 0.1%, of 34 endings of 9 low-index faces that aren't polar, each in its smallest cell, at chemical potentials midway between those of the film's equilibria with its two neighbouring solids. In rev-vdW-DF2's tests of this slab with Cl, CO and an adatom, a finer k-mesh than the energies' moved an energy of adsorption by up to 0.010 eV (0.7%), a wider cell (where the site was the same) by 0.01 eV (0.8%), and more held layers by 0.04 eV (3.3%), where the percentages are of those energies' mean size. By rev-vdW-DF2's static energies this ending would take up more Si even at the film's Si-poor limit, so a lone fragment here binds to a face that would probably be partly covered. The solid TiSi2 of a cycle's reactions is the usual form, against which this one's static energy is -0.015 eV an atom in rev-vdW-DF2. The film is taken to be this form of the crystal, though it may grow in another, or be amorphous.", "method": "Plane-wave PAW DFT. rev-vdW-DF2 made the structures and vibrations, from starts that learned potentials proposed, and r²SCAN+rVV10, optB88-vdW and RPBE are single points on those structures. optB88-vdW is close kin to rev-vdW-DF2, so their agreement shows little, and RPBE has no dispersion, so it binds large fragments too weakly. A star marks what is adsorbed. Each fragment is alone in its cell on a clean face, where a film that grows is crowded and rough. Energies are electronic, with no zero-point energy unless they say so. The slab is Ti30Si60, with its lowest 50 atoms held, in a cell of 1.36 nm² by 25 Å, with a dipole correction. Its k-mesh is 2×2 shifted for structures and 3×3 for energies, which are extrapolated from a Gaussian smearing of 0.2 eV. Each energy had a search for lower electronic states. rev-vdW-DF2's also tested for a magnet, and the other methods have spin only where it found one. Free molecules and solids were relaxed in rev-vdW-DF2 too, in cells and meshes of their own, and each method has one cutoff for them and the slab. Atoms count as bonded within 1.22 times the sum of their covalent radii plus 0.1 Å, and hollows of different stacking aren't told apart. Wavenumbers are with the slab held still, so by the reduced mass the stretch of a bond to one of its atoms is too low, by up to about half where that atom is much the lighter.", "search": "The learned potential PET-MAD relaxed 112 starts, which were made by docking it at random sites. It then tried 64 changes to the lowest. Another learned potential relaxed 144 more starts. DFT relaxed 5 of the proposed structures.", "known_errors": ["Against 9 binding energies of H, O and small molecules on Ru, Rh and Ir, derived from measurements, the mean absolute error was 0.33 eV (29% of the mean size) in rev-vdW-DF2, 0.49 (43%) in r²SCAN+rVV10, 0.33 (29%) in optB88-vdW and 0.29 (25%) in RPBE. In rev-vdW-DF2, all of them were too strong. RPBE's error is mostly that of NH₃ and two alkanes, which it binds too weakly or not at all. In rev-vdW-DF2, 7 differences between them of over 0.2 eV (0.61 on average) were 25% off, and 100% had the right sign. So rev-vdW-DF2 missed our pass mark (0.2 eV and 25%, with differences under 50% off and 85% right in sign). Trends between faces are barely tested. No measured case had a halogen, a precursor or a large ligand, or was on Mo or a compound.", "A random 75 early fragments were searched again, about three times as hard and from another seed. In rev-vdW-DF2 that found a state over 0.1 eV lower (3% of a mean formation energy) in 6 of them, by at most 0.8 eV. The larger ones among them had had about 50 to 65 starts on PET-MAD, where later ones have 112."], "first_starts_that_became_something_else_on_PET-MAD": {"SiBrCl* + Cl*": 25, "SiCl2* + Br*": 18, "SiCl* + Br* + Cl*": 3, "Br* + 2 Cl* + Si*": 1}, "formation_energy_eV": {"reaction": "2 HCl(g) + SiH4(g) + HBr(g) → SiBrCl2* + 3.5 H2(g)", "rev-vdW-DF2": -3.22, "r²SCAN+rVV10": -3.38, "optB88-vdW": -3.35, "RPBE": -2.11, "range": "1.27 eV, 42% of their mean size (0.16 eV without RPBE)", "signs": "agree"}, "in_rev-vdW-DF2": {"bonded": "Si to 1 Si", "bonds_to_the_slab_Å": {"Si2–Si(s)": [2.34]}, "own_bonds_Å": {"Cl1–Si2": 2.07, "Si2–Cl3": 2.08, "Si2–Br4": 2.24}, "bader_charge_e": -0.31, "bader_charges_e": {"Cl1": -0.73, "Si2": 1.8, "Cl3": -0.74, "Br4": -0.64}, "work_function_eV": {"clean": 4.95, "with_it": 5.04}, "largest_move_of_a_slab_atom_Å": 0.21, "wavenumbers_cm-1": "17 29 35 64 78 102 145 152 247 418 489 522", "structure_Å": "Cl1 0.00 0.00 2.80; Si2 -0.75 1.71 1.91; Cl3 0.52 3.26 2.44; Br4 -2.72 2.11 2.90; Si(s) -0.98 1.46 -0.41"}, "doubts": ["Some of these results are doubtful; see the notes after them."], "notes_on_the_results": {"doubts": ["In DFT 1 of its 5 starts didn't stay whole, and the lowest of those became SiCl2* + Br*, so this minimum may be a high and short-lived one, whose energy is no guide to how strongly the face binds it."]}, "run_times": ["a search for a fragment's poses with the learned potential PET-MAD (94 atoms): 417 s on 16 vCPUs (AMD EPYC).", "relaxations with a learned potential, and not DFT (94 atoms): 17 s on one shared H100.", "rev-vdW-DF2 relaxation of a slab, 6 runs (90 to 94 atoms): 52 to 222 s each on 16 vCPUs (AMD EPYC, Intel Xeon).", "rev-vdW-DF2 single point on a slab, with a search for lower electronic states, 3 runs (90 to 94 atoms): 31 to 283 s each on 16 vCPUs (AMD EPYC, Intel Xeon).", "r²SCAN+rVV10 single point on a slab, with a search for lower electronic states, 2 runs (90 to 94 atoms): 119 to 272 s each on 16 vCPUs (AMD EPYC, Intel Xeon).", "optB88-vdW single point on a slab, with a search for lower electronic states, 2 runs (90 to 94 atoms): 33 to 60 s each on 16 vCPUs (AMD EPYC, Intel Xeon).", "RPBE single point on a slab, with a search for lower electronic states, 2 runs (90 to 94 atoms): 44 to 87 s each on 16 vCPUs (AMD EPYC, Intel Xeon).", "rev-vdW-DF2 force constants of an adsorbate by finite differences in the DFT code (94 atoms): 1,119 s on 16 vCPUs (Intel Xeon)."]}